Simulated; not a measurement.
{"formula": "ScZr2Rh", "space_group": "P4mm", "property": "plasma frequency and Fermi velocity", "method": {"name": "r²SCAN", "program": "The DFT code and BoltzTraP2 26.3.1", "known_error": "In our tests on 28 metals, its plasma frequencies missed the measured ones by 13% in the median and were mostly too high, most of all in the magnets Fe and FeSn, at 1.7 and 2.6 times the measured."}, "notes": ["BoltzTraP2 interpolated the bands from 228 irreducible k-points. The sums over the Fermi surface are at 300 K, without spin–orbit coupling. The plasma frequency is Drude's, unscreened. All electrons are taken to have one mean free path λ, which isn't calculated. Correlations that make electrons heavier are left out.", "These are the figures of the magnetic order that is given, and can change much with that order."], "caution": "The crystal's structure or ground state is in some doubt; see the notes after the results.", "structure": {"cell": {"a": 3.289, "c": 7.536}, "sites": [["Sc", "1a", 0, 0, 0], ["Zr", "1a", 0, 0, 0.4212], ["Zr", "1b", 0.5, 0.5, 0.6985], ["Rh", "1b", 0.5, 0.5, 0.2078]], "relaxed_in": "r²SCAN", "starting_structure": "a calculated one from the Alexandria database"}, "values": {"plasma_frequency_eV": 3.71, "rms_fermi_velocity_1e5_m_per_s": 3.79, "resistivity_times_mean_free_path_1e-16_ohm_m2": 14.3, "lowest_plasma_frequency_eV": 3.17, "highest_plasma_frequency_eV": 3.96, "resistivity_times_mean_free_path_along_best_axis_1e-16_ohm_m2": 12.9, "resistivity_times_mean_free_path_along_worst_axis_1e-16_ohm_m2": 18.2, "spin_polarisation_of_current_percent": 11}, "ground_state": {"method": "r²SCAN", "program": "dft", "energy_above_hull_meV_per_atom": 80, "magnetic_order": "ferromagnetic", "kind_of_order_is_decided_in_this_method": false}, "notes_on_the_results": {"notes": ["The plasma frequency is 3.96 eV in the ab plane and 3.17 along c, with a root mean square of 3.71.", "The resistivity times λ is 12.9 × 10⁻¹⁶ Ω m² in the ab plane and 18.2 along c, with a harmonic mean of 14.3.", "The mean plasma frequency is 2.76 eV for the majority spin and 2.48 eV for the minority spin, which add in squares. In these sums the two spins have 0.46 and 0.29 states per eV and atom, with root-mean-square velocities of 3.60 and 4.07 × 10⁵ m/s. With one relaxation time, the current's spin polarisation is 11%, in favour of the majority spin.", "The remaining notes are on the crystal's structure and ground state.", "The magnetic order is undecided, since the lowest states are too close to rank with confidence. DFT often gives a metal weak moments that the real one lacks, so this one's may not be real."]}, "run_times": {"this_property": ["r²SCAN single point with band energies, 3 runs (4 atoms, 2,400 k-points, spin-polarised): from 15 s (bands at 98 k-points) to 18 s (bands at 228 k-points) on 16 vCPUs (AMD EPYC), summing to 49 s.", "BoltzTraP2, band interpolation and Boltzmann transport, 2 runs (4 atoms, 10 bands): 4 s (98 irreducible k-points) and 4 s (228 irreducible k-points) on 4 vCPUs (AMD EPYC).", "Together these used 14 vCPU-minutes."]}}